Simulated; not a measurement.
{"formula": "Ag5Cu3(PO4)4", "space_group": "C2/c", "property": "effective masses", "method": {"name": "r²SCAN without spin–orbit coupling or phonons, as the bare bands' conductivity masses, averaged over each edge's carriers at 300 K", "program": "The DFT code and BoltzTraP2 26.3.1", "known_error": "Our tests don't cover masses that fail their checks, or that are from a gap under 0.1 eV."}, "notes": ["Carrier masses, by BoltzTraP2 on the DFT code's bands in r²SCAN without spin–orbit coupling, whose gap is 0.10 eV. They are averaged over the carriers in all of a band edge's valleys at 300 K, with one relaxation time. The figures in these notes are only a guide, and aren't given as values.", "Values are capped at 50 mₑ. A heavier mass is only rough, and the interpolation's noise can make it far too light.", "The remaining notes are on the crystal's structure and ground state.", "r²SCAN binds monovalent Cu in oxides too weakly against divalent Cu and the metal, by about 0.1 eV for each Cu atom in our test against measurement. So it makes Cu₂O unstable against CuO and Cu, though the real one is stable.", "r²SCAN can choose the wrong magnetic order, or give one to a crystal that really has none."], "caution": "Some of these results are doubtful; see the notes after them.", "values": {"electron_mass_mₑ": null, "hole_mass_mₑ": null}, "structure": {"cell": {"a": 18.476, "b": 5.012, "c": 16.416, "beta": 115.24}, "sites": [["Ag", "4e", 0, 0.1724, 0.25], ["Ag", "8f", 0.1308, 0.2204, 0.1207], ["Ag", "8f", 0.1762, 0.2362, 0.7439], ["Cu", "4c", 0.25, 0.25, 0], ["Cu", "8f", 0.1014, 0.2354, 0.4688], ["P", "8f", 0.0108, 0.3043, 0.6053], ["P", "8f", 0.22, 0.2455, 0.3787], ["O", "8f", 0.0018, 0.3894, 0.1184], ["O", "8f", 0.0465, 0.1682, 0.6989], ["O", "8f", 0.0695, 0.1876, 0.9573], ["O", "8f", 0.0775, 0.2753, 0.5714], ["O", "8f", 0.1381, 0.2957, 0.3775], ["O", "8f", 0.2141, 0.31, 0.2845], ["O", "8f", 0.2153, 0.0726, 0.5489], ["O", "8f", 0.2484, 0.0488, 0.9006]], "relaxed_in": "r²SCAN", "starting_structure": "a calculated one from the Materials Project"}, "ground_state": {"method": "r²SCAN", "program": "dft", "energy_above_hull_meV_per_atom": 17, "magnetic_order": "antiferromagnetic"}, "notes_on_the_results": {"notes": ["Electrons: 7.50 mₑ along b, 10.2 along [10−1] and 240 at 8° from [101], with a harmonic mean of 12.7. Their density-of-states mass, with all bands and valleys, is 6.87 mₑ. At the edge's own wavevector, the next band of its spin lies 0.05 eV higher. Among the states within 0.1 eV of the edge, that vertical distance falls to zero.", "Holes: 2.40 mₑ along b, 9.68 at 3° from [10−1] and 27.1 at 10° from [101], with a harmonic mean of 5.39. Their density-of-states mass, with all bands and valleys, is 4.80 mₑ. At the edge's own wavevector, the next band of its spin lies 0.03 eV lower. Among the states within 0.1 eV of the edge, that vertical distance falls to zero.", "The magnetic cell is twice as large as the crystal's primitive cell. That folds the bands, so the next band can be the same one, brought from another wavevector.", "With a gap under 0.1 eV the masses are unsure, since a slight error in the levels could close it, or change a light mass greatly.", "The remaining notes are on the crystal's structure and ground state.", "The crystal's relaxation moved far from the starting structure.", "Without a U, the gap in r²SCAN of a compound with moments on an open d shell can be several times too narrow."]}, "run_times": {"this_property": ["r²SCAN single point with band energies, 11 runs (112 atoms, 90 k-points, spin-polarised): from 2.5 min (bands at 18 k-points) to 17 min (bands at 80 k-points) on 16 vCPUs, summing to 1.7 h.", "BoltzTraP2, band interpolation and Boltzmann transport (112 atoms, 38 bands, 83 irreducible k-points): 4 s on 4 vCPUs (Intel Xeon).", "Together these used 27 vCPU-hours."]}}